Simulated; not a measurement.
{"formula": "C8H5Cl2NO", "space_group": "P2_1/c", "property": "electric field gradients and quadrupole couplings", "method": {"name": "r²SCAN+rVV10", "program": "dft", "known_error": "In our tests on 74 crystals, 83 quadrupole couplings of various elements lay typically 10% from the measured ones, and within 25% four times in five, though small ones can be far off."}, "notes": ["The gradients are for atoms at rest. Vzz is the tensor's principal value of largest size. A coupling is the size of eQVzz/h, for the isotope's tabulated quadrupole moment Q (Stone, IAEA, INDC(NDS)-0833, 2021). A site's number counts its element's sites in the structure's order.", "Our tests had no ²H, and no ¹⁴N in a molecule. Where water or a CH₃, NH₃ or NH₄ group turns, a measured coupling is an average, and can be far smaller.", "The remaining notes are on the crystal's structure and ground state.", "In a crystal of molecules, the gap in r²SCAN+rVV10 was typically 35 to 45% narrower than by G₀W₀ in our tests."], "structure": {"cell": {"a": 11.196, "b": 5.938, "c": 14.665, "beta": 124.89}, "sites": [["C", "4e", 0.1255, 0.1856, 0.4758], ["C", "4e", 0.2068, 0.0508, 0.1127], ["C", "4e", 0.2217, 0.1423, 0.9647], ["C", "4e", 0.2307, 0.5685, 0.7029], ["C", "4e", 0.269, -0.0175, 0.0574], ["C", "4e", 0.318, 0.7606, 0.7352], ["C", "4e", 0.3555, 0.7066, 0.5901], ["C", "4e", 0.3799, 0.6702, 0.1802], ["H", "4e", 0.0624, 0.17, 0.5838], ["H", "4e", 0.1834, -0.0165, 0.2464], ["H", "4e", 0.3379, 0.6419, 0.305], ["H", "4e", 0.4021, 0.758, 0.546], ["H", "4e", 0.447, 0.5202, 0.2073], ["O", "4e", 0.065, 0.0235, 0.4155], ["N", "4e", 0.1226, 0.2551, 0.5622], ["Cl", "4e", 0.1127, 0.0163, 0.8308], ["Cl", "4e", 0.371, 0.213, 0.4773]], "relaxed_in": "r²SCAN+rVV10", "starting_structure": "a measured one from the Crystallography Open Database"}, "values": {"sites": {"C1": {"Vzz_1e21_V_per_m2": 3.06, "asymmetry": 0.39}, "C2": {"Vzz_1e21_V_per_m2": -3.11, "asymmetry": 0.11}, "C3": {"Vzz_1e21_V_per_m2": -3.75, "asymmetry": 0.79}, "C4": {"Vzz_1e21_V_per_m2": 2.24, "asymmetry": 0.32}, "C5": {"Vzz_1e21_V_per_m2": -1.58, "asymmetry": 0.3}, "C6": {"Vzz_1e21_V_per_m2": 3.29, "asymmetry": 0.09}, "C7": {"Vzz_1e21_V_per_m2": 3.1, "asymmetry": 0.11}, "C8": {"Vzz_1e21_V_per_m2": 2.6, "asymmetry": 0.07}, "H1": {"Vzz_1e21_V_per_m2": 2.89, "asymmetry": 0.17, "isotope": "2H", "quadrupole_coupling_size_MHz": 0.199, "highest_NQR_line_MHz": 0.158}, "H2": {"Vzz_1e21_V_per_m2": 2.87, "asymmetry": 0.07, "isotope": "2H", "quadrupole_coupling_size_MHz": 0.198, "highest_NQR_line_MHz": 0.152}, "H3": {"Vzz_1e21_V_per_m2": 2.87, "asymmetry": 0.06, "isotope": "2H", "quadrupole_coupling_size_MHz": 0.199, "highest_NQR_line_MHz": 0.152}, "H4": {"Vzz_1e21_V_per_m2": 2.92, "asymmetry": 0.06, "isotope": "2H", "quadrupole_coupling_size_MHz": 0.202, "highest_NQR_line_MHz": 0.154}, "H5": {"Vzz_1e21_V_per_m2": 2.86, "asymmetry": 0.07, "isotope": "2H", "quadrupole_coupling_size_MHz": 0.197, "highest_NQR_line_MHz": 0.151}, "O": {"Vzz_1e21_V_per_m2": -13.4, "asymmetry": 0.28, "isotope": "17O", "quadrupole_coupling_size_MHz": 8.32, "highest_NQR_line_MHz": 2.46}, "N": {"Vzz_1e21_V_per_m2": -6.39, "asymmetry": 0.36, "isotope": "14N", "quadrupole_coupling_size_MHz": 3.16, "highest_NQR_line_MHz": 2.66}, "Cl1": {"Vzz_1e21_V_per_m2": 38.5, "asymmetry": 0.08, "Vzz_axis": "towards a neighbouring C", "isotope": "35Cl", "quadrupole_coupling_size_MHz": 76.0, "highest_NQR_line_MHz": 38.0}, "Cl2": {"Vzz_1e21_V_per_m2": 37.5, "asymmetry": 0.05, "Vzz_axis": "towards a neighbouring C", "isotope": "35Cl", "quadrupole_coupling_size_MHz": 74.1, "highest_NQR_line_MHz": 37.0}}}, "ground_state": {"method": "r²SCAN+rVV10", "program": "dft", "energy_above_hull_meV_per_atom": 276, "magnetic_order": "none"}, "notes_on_the_results": {"notes": ["By Löwdin's projections, Cl1's p orbital along the axis of Vzz holds 1.23 electrons, and the two across it 1.94 each on average; Cl2's p orbital along the axis of Vzz holds 1.26 electrons, and the two across it 1.95 each on average. These counts move charge from anions to cations, so they compare only between sites with like neighbours, and to about 0.03 electron. In our tests such counts followed large changes of a gradient, but not always those of about 10%.", "The remaining notes are on the crystal's structure and ground state.", "Its volume ends 6% smaller than in the measured structure from which it began. The calculation leaves out thermal and zero-point expansion."]}, "run_times": {"this_property": ["r²SCAN+rVV10 single point with electric field gradients (68 atoms, 48 k-points): 19 s on 16 vCPUs (AMD EPYC).", "r²SCAN+rVV10 single point (68 atoms, 48 k-points): 39 s on 16 vCPUs (AMD EPYC).", "Together these used 15 vCPU-minutes."]}}